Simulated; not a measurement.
{"formula": "Ca2N", "space_group": "R-3m", "property": "the elastic constants, and the bulk, shear and Young's moduli", "method": {"name": "small strains, starting from the crystal as relaxed in r²SCAN+D3", "program": "our DFT code", "run_in": "r²SCAN+D3", "as_run": ["Our DFT code strained the relaxed crystal, in r²SCAN+D3."], "by_quantity": ["bulk modulus: r²SCAN+D3, Hill's mean"], "in_general": "The cell is strained slightly along each independent direction, its atoms are relaxed, and the elastic constants are read from the stresses, in the ground state's own method and magnetic order. The moduli are Hill's means for a dense polycrystal at 0 K. They say how a perfect crystal gives at first, and nothing of when it yields or breaks. Our DFT code, VASP or ABINIT gives the forces and stresses, and our own scripts fit the constants to them. Outside our DFT code they also relax the atoms, and they correct VASP's stress for its cutoff."}, "notes": ["Our DFT code strained the relaxed crystal, in r²SCAN+D3."], "caution": "Some of these results are doubtful; see the notes after them.", "structure": {"cell": {"a": 3.571, "c": 19.082}, "sites": [["Ca", "6c", 0, 0, 0.2681], ["N", "3a", 0, 0, 0]], "relaxed_in": "r²SCAN+D3", "starting_structure": "a measured one from the Crystallography Open Database"}, "values": {"bulk_modulus_in_GPa": 38, "shear_modulus_in_GPa": 17, "Young's_modulus_in_GPa": 44}, "notes_on_the_results": {"notes": ["Elastic constants in GPa (atoms relaxed under strains of about 2%, x along a and y in the plane of a and b): C₁₁ = 110, C₁₂ = 29.8, C₁₃ = 6.1, C₃₃ = 61.7, C₄₄ = 3.7, C₁₄ = −1.4.", "A polycrystal, by Hill's mean: bulk modulus 38.2 GPa, shear modulus 16.7 GPa, Young's modulus 43.7 GPa, Poisson's ratio 0.31. The crystal is so anisotropic that the mean is only a rough guide, since Reuss's and Voigt's bounds put the shear modulus between 8.0 and 25.4 GPa."]}, "run_times": {"this_calculation": ["Our DFT code, r²SCAN+D3 relaxation in a fixed cell for the elastic constants, 4 runs (3 atoms, 21×21×21 k-mesh): from 39 s to 1.7 min (both of those: 4 steps) on 16 vCPUs (AMD EPYC), summing to 4.2 min."]}}